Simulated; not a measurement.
{"formula": "Na2SrHgBr6", "space_group": "R3", "property": "orbital make-up of the electronic states", "method": {"name": "r²SCAN+rVV10, with Löwdin's projections of the states", "program": "our DFT code", "known_error": "In our tests on 61 crystals, our DFT code and VASP agreed within 0.05 eV on a centre and 1 point on a share nine times in ten, but another choice of orbitals often changes a share by 10 to 60% of itself, and typically moves a centre by 0.1 eV, or by 0.3 for an early metal's d and 0.7 for a metal's p."}, "notes": ["Our DFT code projects the states on free atoms' orbitals, made orthogonal by Löwdin's method, and our own script averages over energy, so counts and shares are approximate.", "A shell's centre is the mean energy of the middle 80% of its filled states, over all its element's atoms, and its marks are the means around their 10% and 90% points. Its count includes its share of the bonds, so a formally empty shell has one too.", "Energies are from the valence-band top, and states are counted down to −17 eV. A shell may have gaps between its marks, so its centre is a mean and needn't be a level. Weight in a distant band can pull a mark far out, and the centre too.", "The shares of the highest filled and the lowest empty state are means over any states that are degenerate with them. Those within 0.3 eV can differ, since a flatter band nearby can outweigh that state.", "The empty d shell of Sr is projected on for the shares, and not for the counts.", "The d shell of Sr is wide enough to take in part of the neighbours' states, so its weight in the filled states can be too high.", "These states are calculated without spin–orbit coupling, which would split Br 4p and Hg 5d.", "The remaining notes are on the crystal's structure and ground state.", "The gap of a halide in r²SCAN+rVV10 is typically 25 to 35% too narrow, by our tests."], "caution": "Some of these results are doubtful; see the notes after them.", "structure": {"cell": {"a": 7.338, "c": 19.848}, "sites": [["Na", "3a", 0, 0, 0], ["Na", "3a", 0, 0, 0.4978], ["Sr", "3a", 0, 0, 0.1964], ["Hg", "3a", 0, 0, 0.6937], ["Br", "9b", 0.0131, 0.7079, 0.5989], ["Br", "9b", 0.0202, 0.3419, 0.7612]], "relaxed_in": "r²SCAN+rVV10", "starting_structure": "a calculated one from the Alexandria database"}, "values": {"filled_shells": {"Hg 5d": {"electrons_per_atom": 10.0, "centre_eV": -5.19, "lower_mark_eV": -5.4, "upper_mark_eV": -4.2}, "Br 4p": {"electrons_per_atom": 5.7, "centre_eV": -1.05, "lower_mark_eV": -2.4, "upper_mark_eV": -0.2}}, "shares_within_0.3_eV_of_the_valence_band_top_percent": {"Br 4p": 92, "Hg 5d": 6, "Sr 4d": 1, "the rest": 1}, "shares_within_0.3_eV_of_the_conduction_band_bottom_percent": {"Br 4p": 34, "Sr 4d": 6, "the rest": 61}, "shares_of_the_highest_filled_state_percent": {"Br 4p": 92, "Hg 5d": 6, "Sr 4d": 1, "the rest": 1}, "shares_of_the_lowest_empty_state_percent": {"Br 4p": 27, "the rest": 72}}, "ground_state": {"method": "r²SCAN+rVV10", "program": "our DFT code", "energy_above_hull_meV_per_atom": 56, "magnetic_order": "none"}, "notes_on_the_results": {"notes": ["The rest of the states lies in shells that aren't named, such as most elements' outer s, or in no orbital, as between the atoms. At the conduction-band bottom it is so large that the named shells are a poor description. Most metals' empty p shells aren't projected on, so their neighbours' counts and shares take in part of that weight."]}, "run_times": {"this_property": ["Our DFT code, r²SCAN+rVV10 single point with density of states, 2 runs (10 atoms, 4×4×4 k-mesh, 9×9×9 k-mesh for the density of states): 53 to 56 s each on 16 vCPUs (Intel Xeon).", "Of these, the runs added for the analysis of the shells (methods run: r²SCAN+rVV10) used 15 vCPU-minutes.", "Of these, the runs added for the analysis of the band edges (methods run: r²SCAN+rVV10) used 14 vCPU-minutes.", "A calculation may also rest on runs that weren't added for it."]}}